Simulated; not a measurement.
{"formula": "AuVTe4", "space_group": "P2/m", "property": "orbital make-up of the electronic states", "method": {"name": "r²SCAN+rVV10, with Löwdin's projections of the states", "program": "our DFT code", "known_error": "In our tests on 61 crystals, our DFT code and VASP agreed within 0.05 eV on a centre and 1 point on a share nine times in ten, but another choice of orbitals often changes a share by 10 to 60% of itself, and typically moves a centre by 0.1 eV, or by 0.3 for an early metal's d and 0.7 for a metal's p."}, "notes": ["Our DFT code projects the states on free atoms' orbitals, made orthogonal by Löwdin's method, and our own script averages over energy, so counts and shares are approximate.", "A shell's centre is the mean energy of the middle 80% of its filled states, over all its element's atoms, and its marks are the means around their 10% and 90% points. Its count includes its share of the bonds, so a formally empty shell has one too.", "Energies are from the Fermi level, and states are counted down to −12 eV, or −17 for V 3d, Te 5s and Te 5p. A shell may have gaps between its marks, so its centre is a mean and needn't be a level. Weight in a distant band can pull a mark far out, and the centre too.", "Densities of states are of both spins, and are converged to about 5%, except beside narrow peaks and in dips. Those at the Fermi level are averaged over about 0.1 eV, so beside a steep edge they take in its tail.", "The rest of the states lies in shells that aren't named, such as most elements' outer s, or in no orbital, as between the atoms. Most metals' empty p shells aren't projected on, so their neighbours' counts and shares take in part of that weight.", "These states are calculated without spin–orbit coupling, which would split Au 5d and Te 5p.", "The remaining notes are on the crystal's structure and ground state.", "r²SCAN+rVV10 can give a metal moments that are too large, or that the real one lacks, and can choose the wrong order."], "structure": {"cell": {"a": 5.625, "b": 3.959, "c": 7.486, "beta": 89.15}, "sites": [["Au", "1a", 0, 0, 0], ["V", "1f", 0, 0.5, 0.5], ["Te", "2m", 0.3031, 0, 0.6219], ["Te", "2n", 0.2255, 0.5, 0.169]], "relaxed_in": "r²SCAN+rVV10", "starting_structure": "a calculated one, made by putting other elements into a structure from the Materials Project or the Crystallography Open Database and relaxing it with the learned potential PET-OMat"}, "values": {"filled_shells": {"Au 5d": {"electrons_per_atom": 9.5, "centre_eV": -5.01, "lower_mark_eV": -6.2, "upper_mark_eV": -3.3}, "V 3d": {"electrons_per_atom": 3.8, "centre_eV": -1.7, "lower_mark_eV": -3.9, "upper_mark_eV": -0.7}, "Te 5s": {"electrons_per_atom": 1.9, "centre_eV": -11.49, "lower_mark_eV": -12.7, "upper_mark_eV": -7.4}, "Te 5p": {"electrons_per_atom": 4.3, "centre_eV": -3.01, "lower_mark_eV": -5.7, "upper_mark_eV": -1.0}}, "states_at_the_fermi_level_per_eV_per_atom": 0.25, "mean_states_per_eV_per_atom_in_ranges_from_the_fermi_level": {"−1.5 to 0 eV": 0.63, "−0.3 to 0 eV": 0.18, "0 to 0.3 eV": 0.55, "0 to 1.5 eV": 0.5}, "shares_at_the_fermi_level_percent": {"V 3d": 56, "Te 5p": 39, "Au 5d": 1, "Te 5s": 1, "the rest": 3}, "states_at_the_fermi_level_per_eV_per_atom_of_its_element": {"Au 5d": 0.019, "V 3d": 0.83, "Te 5s": 0.004, "Te 5p": 0.15}}, "ground_state": {"method": "r²SCAN+rVV10", "program": "our DFT code", "energy_above_hull_meV_per_atom": 34, "magnetic_order": "antiferromagnetic"}, "notes_on_the_results": {"notes": ["Within 1.5 eV of the Fermi level the density of states, per eV and atom and averaged over about 0.1 eV, is highest (1.03) at −0.95 eV. Within 1.5 eV of the Fermi level it is lowest (0.066) at +0.35 eV.", "The remaining notes are on the crystal's structure and ground state.", "Spin–orbit coupling takes the ground state's density of states at the Fermi level from 0.25 to 0.43 per eV per atom."]}, "run_times": {"this_property": ["Our DFT code, r²SCAN+rVV10 single point with density of states (12 atoms, 144 k-points, 1,088-point k-mesh for the density of states, spin-polarised): 3.0 min on 16 vCPUs (AMD EPYC)."]}}